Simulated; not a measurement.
{"material": "amorphous SiO₂/largely crystalline HfO₂ with an oxide layer of 75% Mg and 25% Zr", "family": "dipole layers between amorphous silica and largely crystalline hafnia", "design": {"dopant": "Zr", "codopant": "Mg", "share": 75}, "added_cations_1e14_per_cm2": {"Mg": 5.44, "Zr": 1.81}, "method": "Learned potentials made this structure. NEP89 quenched the two films, and PET-MAD relaxed them, and then, with every mass set to 25 u, melted the middle of the stack at 5000 K, held it at 3200 K for 4.5 ps, cooled it to 1400 K in 9 ps and then to 100 K, and relaxed it. r²SCAN at 500 eV (PAW, Γ point, dipole correction) then relaxed it for up to 12 steps, towards 0.12 eV/Å. Atoms tagged 0 stayed where the potentials put them, and those tagged 2 moved as one body. The undoped stacks' and crystalline oxides' values were calculated beforehand in the DFT code, with the same PAW files. A threshold shift is the vacuum step of a blank, which is the same stack with a layer of HfO₂, less this stack's.", "check_against_measurements": "This method missed its check: for six elements, differences between mean shifts were 0.32 V off, where 0.25 was allowed and predicting no change gives 0.44. That supports a large change's direction, and not its size. The other quantities are unchecked. No measured shift was compared for Zr.", "limits": "There is no silicon channel, gate metal or fixed charge, and the layer was put at the interface by hand. The potentials have no explicit long-range electrostatics. PET-MAD's energies favour large dipoles more than r²SCAN's do, so it probably exaggerates differences between layers. The slab's free faces can set its gap. The melt's height is fixed by an assumed volume for each oxide, which the added thickness mostly repeats.", "note": "This is one small glass. Its step scatters from glass to glass by 0.6 to 1.2 V, depending on the layer, so only the mean of many is a prediction. A state's shares are as the DFT code divides it among the atoms, and another division would give other shares.", "zero_of_the_shifts": "The blank only adds HfO₂ to HfO₂, which should shift nothing, yet its vacuum step lies 0.26 ± 0.05 V from that of the stack with no layer, for an unknown cause. So the zero of these shifts is unsure by about that much, and those from the blank were mostly more negative than the measured ones. This layer's mean shift is negative from the blank and positive from the stack with no layer, so the calculation doesn't show which way it moves a threshold.", "threshold_shift_of_all_cells_V": {"mean": -0.155, "standard_error": 0.074, "cells": 128, "mean_from_the_stack_with_no_layer": 0.11}, "r2SCAN": {"vacuum_step_hafnia_less_silica_eV": -2.287, "slab_gap_eV": 3.421, "highest_filled_state_shares": {"Si": 0.03, "O": 0.95, "Hf": 0.01, "Mg": 0.02, "Zr": 0.0}, "lowest_empty_state_shares": {"Si": 0.0, "O": 0.39, "Hf": 0.61, "Mg": 0.0, "Zr": 0.0}, "threshold_shift_V": 0.891, "largest_force_left_eV_per_angstrom": 0.063, "dopants": {"Mg": {"effective_coordination_number": 3.78, "oxygen_bond_angstrom": 1.98, "share_of_its_oxygens_on_Si": 0.7, "share_of_its_oxygens_on_Hf": 0.5}, "Zr": {"effective_coordination_number": 4.42, "oxygen_bond_angstrom": 2.031, "share_of_its_oxygens_on_Si": 0.7, "share_of_its_oxygens_on_Hf": 0.3}}, "Si_O_Si_bridges": 39, "oxygens_on_one_Si": 18, "O_O_bonds": 0}, "structure_from_the_learned_potentials": {"cell_angstrom": [10.5, 10.5, 28.0], "elements": "Si O O Si O O O O O O O O O O Si O O O O Si O Si O Si O O O Si O O Si O Si Si O O O O O Si O O Si Si Si Si Si O O O O O O Si Si O O O Si Si Si Si O O O O O O Si Si O O O O Hf O O Hf Hf O O Hf O O O O O Hf Hf O O Hf Hf O O Hf O O O O O Hf O O O Hf Hf Hf O O Hf O O O Hf O O O O O O O O Hf O Hf Hf Hf Hf O O O O O O O O Hf Hf Hf Hf O O O O O Mg Mg Zr O Mg Mg O O Mg O O O Mg O O Zr", "tags": "100111110011010010000000101011011001100100010100000110010011110011111001221221222221111112221121211121212221121212221122112211212111221212221111111111111111111111", "positions_angstrom": [[5.622, 5.846, 9.72], [6.033, 1.217, 6.206], [3.886, 8.082, 8.522], [2.245, 2.791, 11.252], [1.162, 8.624, 13.979], [0.7, 6.918, 11.786], [9.948, 0.45, 9.939], [7.88, 9.53, 10.047], [4.447, 2.524, 7.932], [1.002, 2.716, 5.169], [3.398, 3.062, 12.35], [7.591, 2.616, 12.552], [8.086, 0.843, 7.892], [1.682, 7.74, 9.727], [3.244, 1.565, 8.462], [6.092, 9.52, 7.738], [1.746, 4.399, 11.128], [9.304, 9.105, 7.941], [6.905, 5.936, 5.934], [1.547, 9.244, 5.773], [5.449, 5.414, 8.185], [9.769, 4.477, 8.402], [0.288, 3.91, 7.302], [2.596, 6.413, 5.896], [1.636, 0.738, 14.24], [10.462, 9.365, 5.494], [7.473, 0.538, 14.248], [6.982, 0.121, 6.908], [4.142, 4.048, 15.137], [2.848, 2.119, 9.913], [2.14, 1.703, 5.784], [9.81, 4.805, 12.074], [7.012, 7.085, 13.238], [4.805, 9.402, 8.709], [7.857, 9.764, 5.84], [9.036, 3.473, 9.453], [3.15, 7.998, 12.152], [8.753, 5.523, 7.712], [1.642, 5.239, 5.298], [2.044, 1.608, 15.535], [5.622, 3.816, 6.033], [9.032, 7.354, 5.877], [8.516, 5.862, 6.148], [0.498, 10.095, 14.077], [4.952, 2.414, 6.382], [0.31, 0.384, 11.326], [9.152, 8.893, 6.305], [4.192, 6.049, 5.876], [2.104, 0.169, 5.232], [2.278, 7.878, 5.191], [9.487, 4.816, 5.286], [0.965, 1.86, 11.583], [1.426, 9.718, 11.21], [5.515, 5.344, 6.549], [2.284, 7.912, 8.273], [5.321, 9.476, 10.237], [2.138, 6.531, 7.451], [2.01, 1.713, 7.42], [8.819, 10.275, 8.968], [1.818, 8.143, 11.288], [0.435, 5.412, 11.065], [7.54, 2.105, 14.149], [3.814, 0.082, 8.3], [1.738, 9.137, 7.376], [0.037, 5.479, 9.515], [10.095, 10.468, 12.733], [6.567, 4.673, 10.332], [6.829, 8.135, 12.01], [6.662, 8.571, 10.499], [0.465, 4.179, 5.711], [3.65, 2.209, 5.434], [6.527, 7.224, 9.624], [7.306, 10.019, 22.764], [2.058, 3.008, 22.782], [7.327, 8.382, 18.574], [2.058, 10.012, 22.77], [4.501, 6.505, 22.831], [1.951, 8.213, 18.711], [5.93, 3.008, 21.29], [9.745, 3.012, 22.828], [7.305, 3.015, 22.758], [0.685, 10.013, 21.298], [9.747, 6.515, 22.822], [0.813, 6.436, 19.205], [4.079, 9.408, 15.309], [3.248, 9.704, 18.246], [7.447, 5.543, 12.912], [5.11, 2.977, 16.674], [10.083, 6.296, 17.142], [2.057, 6.515, 22.78], [4.501, 3.003, 22.826], [0.687, 3.014, 21.307], [7.505, 4.873, 18.619], [1.356, 2.996, 19.091], [10.07, 4.763, 21.012], [4.774, 10.142, 17.016], [2.094, 8.26, 20.818], [0.874, 10.049, 19.151], [8.539, 6.722, 18.424], [1.37, 3.097, 15.486], [7.342, 8.262, 20.813], [2.472, 4.955, 15.385], [10.068, 8.264, 21.006], [0.531, 8.19, 17.267], [2.097, 4.765, 20.825], [8.6, 8.263, 22.395], [3.35, 1.255, 22.403], [7.416, 1.124, 18.644], [6.128, 6.465, 19.147], [7.344, 4.77, 20.809], [2.277, 1.17, 18.718], [4.5, 10.005, 22.828], [6.237, 4.841, 17.033], [9.747, 10.013, 22.821], [8.597, 1.263, 22.392], [7.34, 1.264, 20.806], [8.636, 9.936, 19.057], [6.143, 2.7, 14.793], [10.069, 1.266, 21.008], [4.814, 1.256, 21.007], [2.536, 5.901, 13.686], [8.28, 8.953, 16.844], [4.819, 4.759, 21.016], [3.349, 8.255, 22.404], [3.793, 4.407, 17.646], [4.841, 6.359, 17.437], [8.597, 4.763, 22.395], [9.934, 10.058, 17.435], [5.931, 10.009, 21.296], [6.603, 3.015, 19.025], [6.22, 1.137, 16.976], [1.278, 5.23, 17.054], [2.094, 1.268, 20.818], [4.817, 8.257, 21.013], [9.173, 4.431, 17.58], [7.307, 6.514, 22.774], [3.349, 6.709, 18.757], [0.688, 6.514, 21.304], [5.936, 6.509, 21.301], [3.352, 4.756, 22.408], [2.206, 4.855, 18.768], [6.06, 10.063, 19.097], [3.999, 1.723, 18.03], [4.33, 5.904, 10.612], [5.66, 8.253, 17.255], [9.103, 1.444, 17.544], [8.883, 4.767, 14.058], [8.145, 9.45, 14.932], [8.07, 3.963, 11.211], [8.763, 2.987, 14.837], [9.868, 2.917, 16.457], [3.405, 5.21, 12.064], [9.986, 10.142, 15.332], [5.544, 7.175, 13.979], [10.301, 7.255, 13.716], [3.68, 1.618, 15.536], [8.309, 7.74, 14.007], [3.453, 6.724, 15.98], [4.448, 2.56, 13.871], [1.357, 0.943, 16.891], [10.037, 5.938, 15.159], [3.64, 7.83, 14.168]]}, "structure_after_r2SCAN": {"cell_angstrom": [10.5, 10.5, 28.0], "elements": "Si O O Si O O O O O O O O O O Si O O O O Si O Si O Si O O O Si O O Si O Si Si O O O O O Si O O Si Si Si Si Si O O O O O O Si Si O O O Si Si Si Si O O O O O O Si Si O O O O Hf O O Hf Hf O O Hf O O O O O Hf Hf O O Hf Hf O O Hf O O O O O Hf O O O Hf Hf Hf O O Hf O O O Hf O O O O O O O O Hf O Hf Hf Hf Hf O O O O O O O O Hf Hf Hf Hf O O O O O Mg Mg Zr O Mg Mg O O Mg O O O Mg O O Zr", "tags": "100111110011010010000000101011011001100100010100000110010011110011111001221221222221111112221121211121212221121212221122112211212111221212221111111111111111111111", "positions_angstrom": [[5.654, 5.84, 9.709], [6.033, 1.217, 6.206], [3.886, 8.082, 8.522], [2.216, 2.743, 11.236], [1.11, 8.522, 13.878], [0.722, 6.869, 11.755], [9.953, 0.453, 9.904], [7.893, 9.526, 10.052], [4.447, 2.524, 7.932], [1.002, 2.716, 5.169], [3.388, 2.991, 12.317], [7.618, 2.541, 12.474], [8.086, 0.843, 7.892], [1.67, 7.736, 9.719], [3.244, 1.565, 8.462], [6.092, 9.52, 7.738], [1.768, 4.353, 11.07], [9.304, 9.105, 7.941], [6.905, 5.936, 5.934], [1.547, 9.244, 5.773], [5.449, 5.414, 8.185], [9.769, 4.477, 8.402], [0.288, 3.91, 7.302], [2.596, 6.413, 5.896], [1.658, 0.603, 14.127], [10.462, 9.365, 5.494], [7.446, 0.42, 14.111], [6.982, 0.121, 6.908], [4.165, 3.931, 15.033], [2.832, 2.064, 9.919], [2.14, 1.703, 5.784], [9.846, 4.742, 12.045], [7.041, 6.981, 13.174], [4.805, 9.402, 8.709], [7.857, 9.764, 5.84], [9.049, 3.449, 9.426], [3.161, 8.023, 12.117], [8.753, 5.523, 7.712], [1.642, 5.239, 5.298], [2.086, 1.482, 15.406], [5.622, 3.816, 6.033], [9.032, 7.354, 5.877], [8.516, 5.862, 6.148], [0.479, 9.998, 13.983], [4.952, 2.414, 6.382], [0.292, 0.361, 11.29], [9.152, 8.893, 6.305], [4.192, 6.049, 5.876], [2.104, 0.169, 5.232], [2.278, 7.878, 5.191], [9.487, 4.816, 5.286], [0.924, 1.843, 11.58], [1.422, 9.71, 11.19], [5.515, 5.344, 6.549], [2.284, 7.912, 8.273], [5.338, 9.444, 10.235], [2.138, 6.531, 7.451], [2.01, 1.713, 7.42], [8.814, 10.273, 8.958], [1.81, 8.13, 11.277], [0.458, 5.37, 11.041], [7.569, 1.985, 14.051], [3.814, 0.082, 8.3], [1.738, 9.137, 7.376], [0.037, 5.473, 9.505], [10.053, 10.417, 12.674], [6.545, 4.614, 10.303], [6.85, 8.071, 11.986], [6.683, 8.545, 10.481], [0.465, 4.179, 5.711], [3.65, 2.209, 5.434], [6.583, 7.198, 9.599], [7.341, 9.867, 22.626], [2.093, 2.856, 22.643], [7.35, 8.232, 18.436], [2.093, 9.861, 22.631], [4.536, 6.353, 22.692], [1.983, 8.067, 18.572], [5.966, 2.856, 21.151], [9.78, 2.86, 22.689], [7.34, 2.864, 22.619], [0.72, 9.862, 21.159], [9.782, 6.363, 22.683], [0.837, 6.288, 19.068], [4.101, 9.284, 15.223], [3.263, 9.562, 18.119], [7.487, 5.447, 12.825], [5.139, 2.852, 16.56], [10.115, 6.155, 17.031], [2.093, 6.363, 22.641], [4.537, 2.851, 22.687], [0.722, 2.862, 21.168], [7.531, 4.731, 18.478], [1.382, 2.85, 18.955], [10.106, 4.611, 20.874], [4.805, 10.012, 16.916], [2.129, 8.109, 20.679], [0.898, 9.898, 19.02], [8.561, 6.576, 18.296], [1.416, 2.97, 15.344], [7.377, 8.11, 20.674], [2.489, 4.835, 15.238], [10.104, 8.112, 20.868], [0.564, 8.048, 17.135], [2.132, 4.614, 20.686], [8.635, 8.111, 22.256], [3.385, 1.104, 22.264], [7.442, 0.984, 18.509], [6.153, 6.316, 19.016], [7.379, 4.619, 20.67], [2.303, 1.023, 18.582], [4.536, 9.854, 22.69], [6.278, 4.713, 16.898], [9.782, 9.861, 22.682], [8.632, 1.111, 22.253], [7.376, 1.112, 20.668], [8.657, 9.78, 18.937], [6.191, 2.607, 14.712], [10.105, 1.114, 20.869], [4.849, 1.104, 20.868], [2.585, 5.817, 13.563], [8.3, 8.811, 16.723], [4.854, 4.607, 20.876], [3.385, 8.103, 22.265], [3.844, 4.264, 17.551], [4.867, 6.219, 17.304], [8.632, 4.611, 22.256], [9.955, 9.913, 17.325], [5.967, 9.857, 21.157], [6.626, 2.871, 18.895], [6.258, 0.995, 16.852], [1.315, 5.086, 16.923], [2.129, 1.116, 20.68], [4.853, 8.105, 20.874], [9.206, 4.288, 17.46], [7.342, 6.362, 22.635], [3.375, 6.567, 18.628], [0.723, 6.362, 21.164], [5.972, 6.357, 21.162], [3.388, 4.604, 22.27], [2.239, 4.708, 18.628], [6.084, 9.917, 18.968], [4.025, 1.575, 17.915], [4.377, 5.948, 10.622], [5.681, 8.11, 17.137], [9.145, 1.31, 17.458], [8.92, 4.619, 13.971], [8.142, 9.357, 14.825], [8.07, 3.925, 11.162], [8.812, 2.828, 14.745], [9.917, 2.767, 16.358], [3.476, 5.082, 11.984], [9.977, 10.068, 15.245], [5.58, 7.03, 13.924], [10.282, 7.138, 13.631], [3.72, 1.486, 15.416], [8.33, 7.621, 13.958], [3.457, 6.592, 15.879], [4.504, 2.429, 13.766], [1.394, 0.825, 16.763], [10.078, 5.794, 15.056], [3.692, 7.716, 14.07]]}, "run_times": ["melt and quench of 2 cells with the learned potential PET-MAD, 64 runs (162 atoms): 2,016 to 4,498 s each on 4 vCPUs (AMD EPYC, Intel Xeon).", "r²SCAN relaxation, 128 runs (162 atoms): 100 to 1,011 s each on 16 vCPUs (AMD EPYC, Intel Xeon).", "HSE06 single point, 4 runs (162 atoms): 415 to 846 s each on 16 vCPUs (AMD EPYC, Intel Xeon)."]}